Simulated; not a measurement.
{"formula": "Mo2Mn4Al3C3", "space_group": "C2/c", "property": "relaxed structure and formation energy", "method": {"name": "r²SCAN", "program": "dft", "known_error": "On magnetic metals in our tests, it missed measured formation enthalpies by 0.08 eV per atom and volumes by 2% on average. Its competing phases and elements may have used any of our builds. Put on one zero, their energies agreed within 0.13 meV per atom in nine of ten, but about one magnetic run in fifty ended in another state."}, "notes": ["The hull is built from a list of measured and predicted phases of these elements, in the same method. Most of those were relaxed by a learned potential and then loosely by DFT, which in a few left the potential's cell as it was.", "In our tests the cohesive energies of 22 transition metals missed by 0.4 eV per atom on average, and a compound carries its elements' errors in proportion.", "The states at the Fermi level are averaged over about 0.1 eV.", "A label such as Mn1 counts that element's sites, in the structure's order.", "Our list of phases has no other structure of this formula, so none was compared.", "r²SCAN can give a metal moments that are too large, or that the real one lacks, and can choose the wrong order."], "caution": "Some of these results are doubtful; see the notes after them.", "structure": {"cell": {"a": 8.726, "b": 5.085, "c": 13.201, "beta": 102.7}, "sites": [["Mo", "8f", 0.0531, 0.0842, 0.905], ["Mn", "8f", 0.1108, 0.4168, 0.0849], ["Mn", "8f", 0.2224, 0.4166, 0.4152], ["Al", "4e", 0, 0.5366, 0.25], ["Al", "8f", 0.1899, 0.1094, 0.2501], ["C", "4c", 0.25, 0.25, 0], ["C", "8f", 0.0843, 0.2518, 0.4999]], "relaxed_in": "r²SCAN", "before_relaxation": {"source": "a calculated one from the Open Quantum Materials Database", "space_group": "C2/c", "cell": {"a": 8.79, "b": 5.084, "c": 12.505, "beta": 103.61}, "sites": [["Mo", "8f", 0.0475, 0.0831, 0.8931], ["Mn", "8f", 0.1086, 0.4146, 0.0773], ["Mn", "8f", 0.2248, 0.4179, 0.4226], ["Al", "4e", 0, 0.483, 0.25], ["Al", "8f", 0.2171, 0.1337, 0.2501], ["C", "4c", 0.25, 0.25, 0], ["C", "8f", 0.0831, 0.2485, 0.5002]]}}, "values": {"formation_energy_eV_per_atom": -0.161, "energy_above_hull_meV_per_atom": 67, "cohesive_energy_eV_per_atom": 4.98, "band_gap_eV": 0.0, "states_at_fermi_level_per_eV_per_atom": 0.52, "unenhanced_sommerfeld_coefficient_mJ_per_K2_per_mol_of_atoms": 1.23, "density_g_per_cm3": 6.14, "volume_Å3_per_atom": 11.91, "magnetic_order": "ferrimagnetic", "kind_of_order_is_decided_in_this_method": true, "net_moment_μB_per_formula_unit": 0.11, "dimensions_of_bonding": 3, "is_polar": false, "nearest_neighbours_Å": {"Mn–C": 2.0, "Mo–C": 2.07, "Mn–Al": 2.64}, "neighbours": {"Mo": "3 C (1 at 2.07 and 2 at 2.10 Å), 3 Al (1 at 2.77 and 2 at 2.78 Å), 8 Mn at 2.86 to 2.94 Å and 1 Mo at 2.98 Å", "Mn1 and Mn2": "3 C at 2.00 to 2.02 Å, 3 Al at 2.64 to 2.66 Å, 5 Mn at 2.75 to 2.93 Å and 4 Mo at 2.86 to 2.94 Å", "Al1": "4 Mn (2 at 2.64 and 2 at 2.65 Å), 4 Al at 2.73 Å and 2 Mo at 2.78 Å", "Al2": "4 Mn (3 at 2.65 and 1 at 2.66 Å), 6 Al (4 at 2.73 to 2.75 and 2 at 3.31 to 3.35 Å) and 2 Mo at 2.77 and 2.78 Å", "C1 and C2": "4 Mn at 2.00 to 2.02 Å and 2 Mo at 2.07 to 2.10 Å [CMn₄Mo₂ octahedron, angles 87 to 94°]"}, "lowest_mixture_of_other_formulas": [{"formula": "MnAl", "space_group": "P4/mmm", "share_of_atoms": 0.333, "formation_energy_eV_per_atom": -0.324, "structure_is_from": "the Materials Project"}, {"formula": "MoC", "space_group": "P-6m2", "share_of_atoms": 0.333, "formation_energy_eV_per_atom": -0.159, "structure_is_from": "the Materials Project"}, {"formula": "Mn2AlC", "space_group": "P6_3/mmc", "share_of_atoms": 0.333, "formation_energy_eV_per_atom": -0.203, "structure_is_by_analogy": true}], "energy_above_that_mixture_meV_per_atom": 67}, "notes_on_the_results": {"notes": ["DFT reaches this structure both by itself and after a learned potential has taken the relaxation's first steps. No distortion of lower symmetry was looked for, except any that an order of spins or orbitals brings, so the crystal may be unstable against one.", "Through its 3 C, Mo shares edges with 1 Mo and 2 Mn, and corners with 1 Mo (Mo–C–Mo 180°) and 8 Mn. Through its 3 C, each Mn shares edges with 1 Mo and 2 Mn, and corners with 4 Mo and 5 Mn (Mn–C–Mn 93 to 180°). That count leaves out Al.", "The formation energy is relative to bcc Mo, antiferromagnetic δ-Mn (lower in r²SCAN than its usual form), fcc Al and graphite.", "Its opposed Mn moments are equal, as in an antiferromagnet, and it counts as ferrimagnetic only because no symmetry relates their sites.", "Against the structure on which the magnetic orders were first compared, the lowest one's relaxation strains the crystal by up to 1.1% and shifts atoms by up to 0.10 Å."]}, "run_times": {"relaxation_and_ground_state": ["The learned potential PET-OMat, first guess at the structure, which DFT may not use (24 atoms): 22 s on 4 vCPUs (AMD EPYC).", "r²SCAN single point, 2 runs (24 atoms, 36 k-points, spin-polarised): 28 to 30 s each on 4 vCPUs (Intel Xeon).", "r²SCAN single point, 26 runs: from 6 s (24 atoms, 160 k-points, light settings) to 80 s (24 atoms, 300 k-points, spin-polarised) on 16 vCPUs, summing to 14 min.", "r²SCAN relaxation, 9 runs: from 14 s (24 atoms, 48 k-points, spin-polarised, 5 steps) to 2.8 min (48 atoms, 72 k-points, spin-polarised, 9 steps) on 16 vCPUs, summing to 7.6 min.", "r²SCAN single point with band energies (24 atoms, 300 k-points, bands at 219 k-points, spin-polarised): 79 s on 16 vCPUs (AMD EPYC).", "Together these used 6.1 vCPU-hours."]}}